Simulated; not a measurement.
{"formula": "HoCd2", "space_group": "P6/mmm", "property": "surface energy and work function", "of": {"face": "(1 0 -1 0)", "termination": "Cd, with Ho at 1.41 Å beneath it as cut"}, "method": {"name": "r²SCAN on a slab", "program": "our DFT code", "known_error": "In our r²SCAN tests, work functions were 0.2 eV too low on average and up to 0.7 (37 faces of 16 crystals), and five elements' mean surface energies within 21% of measurement; compounds' are untested."}, "notes": ["The surface stress is rough: in our test on one face of a metal, it went from 0.8 to 1.9 N/m with the mesh and the thickness.", "The cut breaks 23.7 Ho–Cd (3.31 Å) and 11.9 Cd–Cd (2.82 Å) bonds per nm², for the two new faces together.", "The slab is bare and stoichiometric. A learned potential (PET-OMat) chose its cut and starting positions, from which r²SCAN relaxed it. A reconstruction may have been missed, and no other thickness was tried.", "The remaining notes are on the crystal's structure and ground state.", "Ho is calculated as trivalent, with its 4f electrons held in the core, so their moment and levels are left out. Its PAW file is pslibrary's, regenerated with an added f projector that was set by agreement with VASP."], "caution": "The crystal's structure or ground state is in some doubt; see the notes after the results.", "values": {"surface_energy_J_per_m2": 1.26, "work_function_eV": 4.42, "tensile_surface_stress_averaged_over_directions_N_per_m": 1.9, "outer_atoms_move_out_from_slab_middle_A": {"Cd": 0.1}}, "structure": {"cell": {"a": 4.887, "c": 3.447}, "sites": [["Ho", "1a", 0, 0, 0], ["Cd", "2d", "1/3", "2/3", 0.5]], "relaxed_in": "r²SCAN", "starting_structure": "a calculated one from the Materials Project", "slab": {"atoms": 12, "thickness_A": 16.9, "surface_cell": {"a": 3.45, "b": 4.89, "gamma": 90.0}}}, "ground_state": {"method": "r²SCAN", "program": "our DFT code", "energy_above_hull_meV_per_atom": 0, "magnetic_order_without_4f_moments": "none"}, "notes_on_the_results": {"notes": ["The remaining notes are on the crystal's structure and ground state.", "Learned potentials relaxed some other structures of this formula and put them higher, and DFT didn't calculate them, so one may still be lower."]}, "run_times": {"this_property": ["The learned potential PET-OMat, first guess at the structure, which DFT may not use (3 atoms): 8 s on 4 vCPUs (Intel Xeon).", "The learned potential PET-OMat, screening and relaxations of candidate slabs, 3 runs (at most 112 atoms): from 20 s (1 face) to 95 s (11 faces) on 16 vCPUs (AMD EPYC), summing to 2.3 min.", "Our DFT code, r²SCAN relaxation in a fixed cell, 4 runs (cell with vacuum): from 15 s (12 atoms, 88 k-points, 4 steps) to 49 s (30 atoms, 40 k-points, 5 steps) on 16 vCPUs (AMD EPYC), summing to 1.8 min.", "Our DFT code, r²SCAN single point, 4 runs: from 13 s (6 atoms, 1,596 k-points) to 46 s (30 atoms, 84 k-points, cell with vacuum) on 16 vCPUs (AMD EPYC), summing to 1.9 min.", "Our DFT code, r²SCAN single point, 4 runs: from 9 s (3 atoms, 2,736 k-points) to 40 s (15 atoms, 144 k-points, cell with vacuum) on 4 vCPUs (AMD EPYC), summing to 1.7 min.", "Together these used 1.7 vCPU-hours.", "These runs were for 4 cuts of its faces together."]}}